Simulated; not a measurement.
{"formula": "Li2CaNpBr8", "space_group": "P-1", "property": "magnetic ordering temperature, exchange couplings and magnons", "method": {"name": "r²SCAN+U (U = 1 eV on Np) fit to collinear orders' energies, with a classical Monte Carlo", "program": "The DFT code and UppASD 6.0.2", "known_error": "Our tests had too few crystals with such spins to give its error."}, "notes": ["These values belong to the calculated collinear order, which may well not be the real one, and another order would have others.", "The couplings are from the energies of collinear orders, with the relaxed crystal held. 14 runs were made, in cells of up to 24 atoms. The k-meshes have 12 to 18 points.", "The Curie–Weiss temperature is much rougher than an ordering temperature, and can have the wrong sign where couplings compete.", "With the same couplings, quantum spins S would have mean-field and Curie–Weiss temperatures (S + 1)/S times as large as these classical ones.", "With a U the couplings and magnons may still be too strong. Classical spins order too low, which can hide that in the temperature.", "The remaining notes are on the crystal's structure and ground state.", "The ground state's moments on neptunium are the spins alone, without the orbital moments that spin–orbit coupling brings. The real moments on neptunium, and their order, may be quite different, or they may vanish.", "r²SCAN+U can choose the wrong magnetic order, or give one to a crystal that really has none."], "caution": "Some of these results are doubtful; see the notes after them.", "structure": {"cell": {"a": 6.917, "b": 7.023, "c": 8.564, "alpha": 73.19, "beta": 89.46, "gamma": 77.52}, "sites": [["Li", "2i", 0.4542, 0.3564, 0.1738], ["Ca", "1a", 0, 0, 0], ["Np", "1b", 0, 0, 0.5], ["Br", "2i", 0.108, 0.2478, 0.2014], ["Br", "2i", 0.1188, 0.2261, 0.6829], ["Br", "2i", 0.371, 0.7513, 0.5447], ["Br", "2i", 0.385, 0.7388, 0.0624]], "relaxed_in": "r²SCAN+U (U = 1 eV on Np)", "starting_structure": "a calculated one from the Alexandria database"}, "values": {"curie_temperature_K": null}, "ground_state": {"method": "r²SCAN+U", "program": "dft", "energy_above_hull_meV_per_atom": 35, "magnetic_order": "ferromagnetic", "kind_of_order_is_decided_in_this_method": false}, "notes_on_the_results": {"notes": ["Because of the f moments of Np, none of the figures below is given as a value.", "They are fitted to E = −Σ J e·e over pairs of unit vectors, so a positive J favours parallel spins. There are 5 couplings, out to 9.4 Å, which take in those of longer bonds. The fit misses the energies by 0.01 meV per spin, where those energies span 0.15 meV per spin. The spins are Np 3.0 μB, by the orders' net moments. Spin–orbit coupling is left out, and the functional describes the f moments of Np badly, so what follows may be far from the truth. One of the orders lies 0.14 meV per spin below the calculated order.", "The chief couplings in meV, each with the first atom's number of such neighbours: Np–Np −0.02 (2 at 6.92 Å), −0.02 (2 at 7.02 Å), −0.02 (2 at 8.56 Å), −0.03 (2 at 8.73 Å), −0.01 (2 at 9.37 Å).", "All of one atom's couplings add up to: Np −0.18 meV.", "Cooled in UppASD, the model ends in a spiral or canted state, 0.15 meV per spin below this order. In that state the Np–Np pairs at 8.56 Å that are parallel in this order have a mean cosine of −1.00, and the Np–Np pairs at 8.73 Å that are parallel in this order have a mean cosine of −1.00.", "In a classical Monte Carlo (UppASD) the cooled state orders at 0.29 K, against 0.44 K in mean field. That state isn't the collinear order that was calculated. In one direction the order has next to no stiffness, so the Monte Carlo's figure depends much on the shape of the sample that was simulated, and isn't given as a value. The Curie–Weiss temperature is −0.69 K for these classical spins.", "The remaining notes are on the crystal's structure and ground state.", "The magnetic order is undecided, since the lowest states are too close to rank with confidence."]}, "run_times": {"this_property": ["r²SCAN+U single point, 14 runs (24 atoms, spin-polarised): from 18 s (18 k-points) to 83 s (16 k-points) on 16 vCPUs, summing to 11 min.", "UppASD, classical Heisenberg Monte Carlo temperature scan with the model's ground state (1 spin and 5 couplings per cell, supercells of some thousands of spins): 2.6 min on 16 vCPUs (Intel Xeon).", "Together these used 3.8 vCPU-hours."]}}